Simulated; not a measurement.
{"formula": "NbIrSe4", "space_group": "Cm", "property": "band gap", "method": {"name": "HSE06, without phonons or spin–orbit coupling, but for the values that name the coupling", "program": "dft", "known_error": "In our tests on nine compounds of Pd, Pt or Ir without moments, none an oxide, fluoride or chloride, HSE06 missed the measured gap by 0.3 eV on average, either way."}, "notes": ["In our tests on eight semiconductors of Ru or Ir, HSE06's gaps were 0.3 eV wider than measured on average, and r²SCAN's were the nearer in six.", "HSE06's band edges were sought on its k-mesh, at points where the ground state's bands lie at or near their edges, and where its own levels pointed to a narrower gap. So a place that symmetry doesn't fix is usually taken from those bands, and is only rough.", "The change that spin–orbit coupling makes to the gap is from HSE06 made self-consistent with it.", "Coordinates of k are in the reciprocal axes of the conventional cell."], "caution": "The crystal's structure or ground state is in some doubt; see the notes after the results.", "values": {"band_gap_eV": 0.69, "gap_type": "indirect", "valence_top_at": "near k = (0, 0.08, 0)", "conduction_bottom_at": "zone-boundary point k = (0, 0, 0.5)", "least_direct_gap_eV": 0.82, "least_direct_gap_at": "near k = (0.19, 0, −0.23)", "band_gap_with_spin_orbit_eV": 0.58, "least_direct_gap_with_spin_orbit_eV": 0.74}, "structure": {"cell": {"a": 13.208, "b": 3.598, "c": 5.873, "beta": 109.68}, "sites": [["Ir", "2a", 0, 0, 0], ["Nb", "2a", 0.49, 0, 0.5967], ["Se", "2a", 0.1034, 0, 0.4494], ["Se", "2a", 0.3927, 0, 0.1084], ["Se", "2a", 0.6344, 0, 0.9905], ["Se", "2a", 0.8526, 0, 0.5953]], "relaxed_in": "r²SCAN+rVV10", "starting_structure": "a calculated one from the Alexandria database"}, "ground_state": {"method": "r²SCAN+rVV10", "program": "dft", "energy_above_hull_meV_per_atom": 10, "band_gap_eV": 0.36, "band_gap_with_spin_orbit_eV": 0.28, "magnetic_order": "none"}, "notes_on_the_results": {"notes": ["The remaining notes are on the crystal's structure and ground state.", "The crystal lies 10 meV per atom above another structure of this formula, one built by analogy with a form of NbIrTe₄, in space group Pmn2_1."]}, "run_times": {"this_property": ["HSE06 single point with band energies, 2 runs (6 atoms): 16 s (36 k-points, bands at 4 k-points) and 29 s (135 k-points, bands at 7 k-points) on 16 vCPUs (AMD EPYC).", "HSE06 single point (6 atoms, 135 k-points): 23 s on 16 vCPUs (AMD EPYC).", "HSE06+SOC single point with band energies (6 atoms, 36 k-points, bands at 4 k-points): 89 s on 16 vCPUs (AMD EPYC).", "Together these used 42 vCPU-minutes."]}}